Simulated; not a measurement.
{"property": "binding energies and charge levels of a defect pair", "host": "bulk 2H-MoS₂", "formula": "MoS2", "space_group": "P6_3/mmc", "defect": "Re on a site of Mo next to Se on a site of S", "symbol": "Re_Mo–Se_S", "method": "The defects' values and the gaps are calculated by DFT, and not measured. The main ones are the hybrid HSE06's, with r²SCAN's beside them where those were obtained. The program is the DFT code, a plane-wave PAW code, at 420 eV, with one mean-value k-point in each supercell. In every functional the cell is held at the measured lattice, and the host's sites and the distances between them are r²SCAN's. At each charge r²SCAN relaxed many starts in the small cell (sites, bonds made or broken, spins and random moves), and the best of those in the main cell. HSE06 then relaxed the best few at the charges that might be stable, with further starts where a carrier might settle on one atom. Charged cells have Kumagai and Oba's correction (Phys. Rev. B 89, 195205), by our own code, with the static permittivity. Band edges are the perfect crystal's in the same functional, a hybrid's from a coarse mesh plus r²SCAN's change to a fine one, and they aren't shifted to the measured gap. As a check of the size, r²SCAN's lowest structures were relaxed again in the large cell. There is no spin–orbit coupling, dispersion term or vibrational energy. Each run's spin is collinear and fixed. Open shells with no net spin were tried only on dangling bonds in a covalent crystal, or where some moments had turned over by themselves. Holes on separate anions were mostly tried only with parallel spins, so their net spin is undecided.", "known_error": "Against 60 measured levels of pairs, most of them in Si and none a deep one in an oxide, this method's HSE06 missed by 0.09 eV on average and by at most 0.42, so close levels or spins may be in the wrong order, and 14 of the 60 came out metastable or at or beyond a band's edge. Against 18 measured binding energies HSE06 missed by 0.21 eV on average and by at most 0.74, nearly always binding too strongly. Other functionals' values weren't checked against measurements. Levels in wide-gap oxides and nitrides are probably less sure, since they move with the share of exact exchange. The large cell moved about 95% of r²SCAN's levels and bindings by 0.09 eV or less, though it tends to move a layered host's further. Searching 61 defects again, with three times the random moves, found a lower state in HSE06 for 5 of them, by 0.2 to 0.5 eV, and at 7 of 183 stable charges.", "definitions": "The two parts are nearest neighbours of their kinds of site, and an interstitial lies beside its partner or on an atom beside it. A binding energy is the separate parts' energy less the pair's, so it's positive where they attract. At a fixed charge the parts share it in the cheapest way that their counted states allow, which may leave a hole (h⁺) or an electron (e⁻) to the crystal. At a given Fermi level each has its own stable charge, and electrons come and go at that level. A neutral defect is the lowest of its neutral state and its charged ones with their carriers given to the crystal, at the band's edge or self-trapped. Each charge has the lowest sites, shape and spin that were found for it, so a level may join states on unlike sites. Levels are thermodynamic. Stable charges, structures and unlabelled values are HSE06's. A level at or just beyond an edge is of a localised state, and may lie inside the real gap, above all where HSE06's is too narrow. Another functional's values are for the same charges, from its own valence band, and may lie outside its own gap. They're left out where no such state was obtained in it, or its lowest isn't counted. A state isn't counted if a carrier has over 30% of its weight spread on the far half of the atoms, so shallow, hydrogen-like levels are missing, and such a donor or acceptor shows as charged across the gap. Nor is one in which the host breaks down at an extreme charge, by joining its anions with more holes than the parts bring or by further atoms leaving their sites, though most that have a milder charge's shape do count, as do most pairs with v_O at +2. Such states weren't searched in full. A state's energy is its cell's less the perfect cell's, with its electrons exchanged at the valence band's top and no reservoir for its atoms. Its nearest atoms are in Å from its middle. An atom's moment is the spin in its share of the cell, which can be a neighbour's dangling bond's. A small v is a vacancy.", "notes_with_values_in_HSE06_unless_they_name_another_method": ["Some of these results are doubtful; see the notes after them."], "band_gap_eV": {"HSE06": 1.44, "r2SCAN": 1.0}, "binding_energies": {"at_fixed_charge": [{"reaction": "Re_Mo(+1) + Se_S(0) → Re_Mo–Se_S(+1)", "binding_eV": {"HSE06": 0.04, "r2SCAN": 0.03, "r2SCAN_in_the_large_cell": 0.02}}, {"reaction": "Re_Mo(0) + Se_S(0) → Re_Mo–Se_S(0)", "binding_eV": {"HSE06": 0.04, "r2SCAN": 0.04, "r2SCAN_in_the_large_cell": 0.04}}, {"reaction": "Re_Mo(0) + Se_S(0) + e⁻ → Re_Mo–Se_S(-1)", "binding_eV": {"HSE06": 0.06}}], "by_fermi_level_in_HSE06": [{"fermi_level": "the valence band's top", "reaction": "Re_Mo(+1) + Se_S(0) → Re_Mo–Se_S(+1)", "binding_eV": {"HSE06": 0.04}}, {"fermi_level": "mid-gap", "reaction": "Re_Mo(+1) + Se_S(0) → Re_Mo–Se_S(+1)", "binding_eV": {"HSE06": 0.04}}, {"fermi_level": "the conduction band's bottom", "reaction": "Re_Mo(0) + Se_S(0) + e⁻ → Re_Mo–Se_S(-1)", "binding_eV": {"HSE06": 0.06}}], "between_neutral_defects_in_HSE06": {"binding_eV": {"HSE06": 0.04}, "with_their_carriers_in_the_crystal": []}, "further_apart_in_r2SCAN": {"charge": 1, "about": "Some pairings beyond nearest neighbours, on the nearest pair's kinds of site, each relaxed once at its spin, with no search. A negative energy means that it's bound more strongly.", "pairings": [{"sites_apart_Å": 3.98, "energy_above_the_nearest_pair_eV": {"r2SCAN": 0.01}}, {"sites_apart_Å": 4.61, "energy_above_the_nearest_pair_eV": {"r2SCAN": 0.05}}, {"sites_apart_Å": 5.08, "energy_above_the_nearest_pair_eV": {"r2SCAN": 0.01}}, {"sites_apart_Å": 5.08, "energy_above_the_nearest_pair_eV": {"r2SCAN": 0.02}}]}}, "stable_charges_in_HSE06": [1, 0, -1], "charge_transition_levels": [{"transition": "(+1/0)", "above_valence_band_eV": {"HSE06": 1.0, "r2SCAN": 0.8, "r2SCAN_in_the_large_cell": 0.8}, "below_conduction_band_in_HSE06_eV": 0.43}, {"transition": "(0/-1)", "above_valence_band_eV": {"HSE06": 1.42, "r2SCAN": 1.12, "r2SCAN_in_the_large_cell": 1.1}, "below_conduction_band_in_HSE06_eV": 0.02}], "parts_alone": {"Re_Mo": {"stable_charges_in_HSE06": [1, 0], "charge_transition_levels": [{"transition": "(+1/0)", "above_valence_band_eV": {"HSE06": 1.01, "r2SCAN": 0.81, "r2SCAN_in_the_large_cell": 0.82}, "below_conduction_band_in_HSE06_eV": 0.43}], "levels_at_or_just_beyond_an_edge_in_HSE06": [{"transition": "(0/-1)", "above_valence_band_eV": {"HSE06": 1.45, "r2SCAN": 1.12, "r2SCAN_in_the_large_cell": 1.13}, "below_conduction_band_in_HSE06_eV": -0.01}]}, "Se_S": {"stable_charges_in_HSE06": [0], "charge_transition_levels": []}}, "states": [{"method": "HSE06", "charge": 1, "stable_for_fermi_levels_eV": [0.0, 1.0], "net_spin_μB": 0, "structure": "One Se lies on a 3-fold site of S, with 1 Re at 2.49 Å, 2 Mo at 2.50 Å and 7 S at 3.16 to 3.20 Å. One Re lies on a 6-fold site of Mo, with 5 S at 2.37 Å and 1 Se at 2.49 Å. Those two atoms are 2.49 Å apart.", "energy_eV": {"HSE06": -10477.972}, "of_which_Kumagai_Oba_correction_eV": 0.197, "nearest_atoms": ["Se 0.00 0.92 0.84", "Re 0.00 -0.92 -0.84", "S 0.00 0.91 -2.34", "S 1.58 -1.82 0.68", "S -1.58 -1.82 0.68", "S -1.57 -1.80 -2.38", "S 1.57 -1.80 -2.38", "Mo 1.60 1.85 -0.84", "Mo -1.60 1.85 -0.84", "Mo 1.58 -3.64 -0.85", "Mo -1.58 -3.64 -0.85", "Mo 3.17 -0.89 -0.85", "Mo -3.17 -0.89 -0.85", "S -3.19 0.94 0.69", "S 3.19 0.94 0.69", "S 1.59 3.69 0.69", "S -1.59 3.69 0.69"]}, {"method": "HSE06", "charge": 0, "stable_for_fermi_levels_eV": [1.0, 1.42], "net_spin_μB": 1, "structure": "One Se lies on a 3-fold site of S, with 1 Re at 2.51 Å, 2 Mo at 2.51 to 2.53 Å and 7 S at 3.08 to 3.22 Å. One Re lies on a 6-fold site of Mo, with 5 S at 2.34 to 2.39 Å and 1 Se at 2.51 Å. Those two atoms are 2.51 Å apart. Its largest moments, in μB, are 0.49 on Re, 0.24 on Mo and 0.12 on Mo.", "energy_eV": {"HSE06": -10476.968}, "of_which_Kumagai_Oba_correction_eV": 0, "nearest_atoms": ["Se 0.85 -0.41 0.83", "Re -0.85 0.41 -0.83", "S -2.34 -0.49 -2.40", "S -2.36 -0.48 0.73", "S 0.85 -0.41 -2.29", "S -0.68 2.25 -2.34", "S -0.69 2.26 0.67", "Mo 0.86 -2.29 -0.83", "Mo 2.54 0.50 -0.83", "Mo -3.89 0.44 -0.84", "Mo -2.32 -2.29 -0.83", "Mo -2.29 3.19 -0.84", "S 2.50 2.32 0.71", "S -0.72 -3.21 0.70", "S 2.46 -3.20 0.70", "S 4.07 -0.46 0.72", "Mo 0.93 3.23 -0.83"]}, {"method": "HSE06", "charge": -1, "stable_for_fermi_levels_eV": [1.42, 1.44], "net_spin_μB": 0, "structure": "One Re lies on a 6-fold site of Mo, with 5 S at 2.32 to 2.41 Å, 1 Se at 2.53 Å and 2 Mo at 2.93 to 2.97 Å. One Se lies on a 3-fold site of S, with 2 Mo at 2.51 to 2.54 Å, 1 Re at 2.53 Å and 3 S at 2.98 to 3.19 Å. Those two atoms are 2.53 Å apart.", "energy_eV": {"HSE06": -10475.547}, "of_which_Kumagai_Oba_correction_eV": 0.07, "nearest_atoms": ["Re -0.90 0.35 -0.81", "Se 0.90 -0.35 0.81", "S -2.32 -0.51 -2.43", "S -2.34 -0.51 0.79", "S 0.90 -0.35 -2.24", "S -0.57 2.22 -2.29", "S -0.57 2.23 0.65", "Mo 0.92 -2.27 -0.81", "Mo 2.65 0.54 -0.81", "Mo -3.83 0.41 -0.82", "Mo -2.28 -2.28 -0.82", "Mo -2.19 3.18 -0.82", "S 2.60 2.35 0.72", "S -0.66 -3.19 0.72", "S 4.14 -0.45 0.74", "S 2.51 -3.17 0.72"], "next_state_found": {"method": "HSE06", "higher_by_eV": {"HSE06": 0.12}, "net_spin_μB": 0, "structure": "One Re lies on a 6-fold site of Mo, with 5 S at 2.32 to 2.40 Å, 1 Se at 2.44 Å and 2 Mo at 2.98 to 2.99 Å. One Se lies on a 3-fold site of S, with 1 Re at 2.44 Å, 2 Mo at 2.51 Å and 4 S at 3.12 to 3.17 Å. Those two atoms are 2.44 Å apart."}}], "search": {"charges_tried": [-3, -2, -1, 0, 1, 2, 3], "r2SCAN_relaxations_in_the_small_cell": 306, "r2SCAN_relaxations_in_the_main_cell": 10, "HSE06_relaxations": 4}, "host_crystal": {"lattice": "measured (Physical Review B 65, 0921051, 2002), with the atoms relaxed in r²SCAN", "primitive_cell_Å": ["3.1690 0.0000 0.0000", "-1.5845 2.7444 0.0000", "0.0000 0.0000 12.3240"], "atoms_Å": ["Mo 0.0000 1.8296 3.0810", "Mo 1.5845 0.9148 9.2430", "S 0.0000 1.8296 7.6898", "S 1.5845 0.9148 4.6342", "S 1.5845 0.9148 1.5278", "S 0.0000 1.8296 10.7962"], "static_permittivity_in_r2SCAN_xx_yy_zz": [14.9, 14.9, 6.0], "supercells": {"small": {"atoms": 72, "nearest_image_Å": 11}, "main": {"atoms": 120, "nearest_image_Å": 12.7, "matrix": [[4, 0, 0], [0, -1, -1], [3, 5, 0]], "k_point": [0.23, 0.27, 0.25]}, "large": {"atoms": 240, "nearest_image_Å": 17.6}}}, "notes_on_the_results": {"notes_with_values_in_HSE06_unless_they_name_another_method": ["HSE06's donor level of Re_Mo is probably too deep, since a review's effective-mass estimate (Krasheninnikov and others, Beilstein J. Nanotechnol. 17, 454) is 0.1 to 0.2 eV for the ionisation of such dopants in bulk crystals like MoS₂."]}, "run_times": ["search of many r²SCAN relaxations, four at a time, in the small cell, 10 runs (72 atoms): 443 to 2,209 s each on 16 vCPUs (AMD EPYC).", "r²SCAN relaxation, in the main cell, 17 runs: 47 to 288 s each on 8 vCPUs (AMD EPYC, Intel Xeon).", "HSE06 band edges, in the primitive cell (6 atoms): 14 s on 32 vCPUs (AMD EPYC).", "r²SCAN band edges, in the primitive cell, 2 runs (6 atoms): 10 s each on 32 vCPUs (AMD EPYC).", "HSE06 relaxation, in the main cell, 5 runs: 6 to 15 s each on one H100.", "r²SCAN relaxation, in the large cell: 50 s on 32 vCPUs (AMD EPYC).", "r²SCAN relaxation, in the large cell, 3 runs: 6 to 9 s each on one H100."]}